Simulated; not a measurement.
{"formula": "LaFeAsO", "space_group": "P4/nmm", "property": "lattice thermal conductivity", "of": {"temperature_K": 600}, "method": {"name": "the phonons' Boltzmann equation with three-phonon, four-phonon and isotope scattering but none by spins, and wave-like tunnelling between branches, on forces from r²SCAN", "program": "The DFT code, phono3py 4.13 and FourPhonon 1.3, with our own scripts for the force constants", "known_error": "In our test of r²SCAN near 300 K on 44 crystals that are bonded in three dimensions, it lay typically 13% above single crystals' measured values and 50% above polycrystals', and one in ten was off by a factor of 2. None of those was a metal or a magnet, or held hydrogen."}, "notes": ["The conductivity is a mean over directions, for the perfect lattice as it is at 0 K, whether or not that survives to this temperature.", "The force constants were fitted to the forces in 48 randomly displaced supercells, with Born charges found by perturbation theory with PBEsol+U, on the crystal as relaxed in that, with a U of 3.5 eV on Fe.", "The strongest bonds set the cubic forces' share, which says little of a loosely held atom.", "The carriers' medians are weighted by the heat that each mode carries, and that of the free path needn't be the product of the other two. These medians follow whichever modes still carry the heat, so more scattering can raise them.", "The carriers' speed along a direction is only its part that way, and the figures that name no direction are of the mean.", "Branches are counted from the lowest at each wavevector.", "The phonons' mesh has 1,183 wavevectors, and a listed mode's share of the heat is that of all its equivalent wavevectors together. The modes nearest Γ also stand for the longer waves that the mesh misses, so their shares, and those of the lowest frequencies, depend on the mesh. The four-phonon rates are sampled at random, so the lifetime and share of a mode that is scattered mostly that way can be far off.", "Tunnelling between branches is in the conductivity, and is left out of the shares of the heat and of the medians.", "The grains' walls are taken to scatter every phonon. The values by axis within one grain have the bulk crystal's tunnelling.", "The heat capacity and the diffusivity too are the vibrations' alone.", "Wavevectors q are in the reciprocal axes of the conventional cell.", "The remaining notes are on the crystal's structure and ground state.", "In square sheets of Fe in tetrahedra, r²SCAN gives moments that are too large, and often a gap. Real crystals with such sheets are mostly metals, with smaller moments or, as in FeSe and LiFeAs, no magnetic order.", "r²SCAN can choose the wrong magnetic order, or give one to a crystal that really has none."], "caution": "The crystal's structure or ground state is in some doubt; see the notes after the results.", "values": {"conductivity_W_per_m_K": 5.2, "conductivity_by_axis_W_per_m_K": {"a": 6.5, "b": 6.5, "c": 2.7}, "isotopically_pure_conductivity_W_per_m_K": 5.2, "conductivity_in_100_nm_grains_W_per_m_K": 3.8, "conductivity_by_axis_within_one_100_nm_grain_W_per_m_K": {"a": 4.9, "b": 4.9, "c": 1.6}, "frequency_below_which_heat_is_carried_in_100_nm_grains_cm-1": {"50%": 78, "90%": 356}, "percent_of_heat_by_the_lowest_three_branches_in_100_nm_grains": 56, "lattice_thermal_diffusivity_mm2_per_s": 2.4, "isochoric_heat_capacity_MJ_per_m3_K": 2.2, "heat_carriers": {"median_free_path_nm": 19, "median_speed_km_per_s": 2.4, "median_lifetime_ps": 8.1, "percent_of_heat_capacity_that_carries_half_the_heat": 2.2}, "heat_carriers_along_the_best_direction": {"median_speed_km_per_s": 2.0, "median_lifetime_ps": 6.5, "percent_of_heat_capacity_that_carries_half_the_heat": 2.0}, "heat_carriers_along_the_worst_direction": {"median_speed_km_per_s": 2.0, "median_lifetime_ps": 18, "percent_of_heat_capacity_that_carries_half_the_heat": 0.29}, "frequency_below_which_heat_is_carried_cm-1": {"50%": 64, "90%": 334}, "percent_of_heat_by_frequency_cm-1": {"0 to 50": 39, "50 to 100": 36, "100 to 150": 8, "150 to 200": 3, "200 to 250": 1, "250 to 300": 0, "300 to 350": 4, "350 to 400": 4, "over 400": 4}, "percent_of_heat_by_branch": {"1": 21, "2": 21, "3": 25, "4": 4, "5": 4, "6": 2, "7 to 24": 24}, "modes_that_carry_the_most_heat": [{"branch": 3, "at": "q = (1/13, 0, 0)", "equivalent_wavevectors": 4, "frequency_cm-1": 31, "speed_km_per_s": 4.8, "lifetime_ps": 61, "percent_of_heat": 5.2}, {"branch": 3, "at": "q = (0, 0, 1/7)", "equivalent_wavevectors": 2, "frequency_cm-1": 21, "speed_km_per_s": 3.9, "lifetime_ps": 140, "percent_of_heat": 3.0}, {"branch": 3, "at": "q = (1/13, 0, 1/7)", "equivalent_wavevectors": 8, "frequency_cm-1": 37, "speed_km_per_s": 4.5, "lifetime_ps": 22, "percent_of_heat": 2.7}, {"branch": 2, "at": "q = (1/13, 1/13, 0)", "equivalent_wavevectors": 4, "frequency_cm-1": 27, "speed_km_per_s": 2.9, "lifetime_ps": 72, "percent_of_heat": 1.9}, {"branch": 1, "at": "q = (1/13, 0, 1/7)", "equivalent_wavevectors": 8, "frequency_cm-1": 19, "speed_km_per_s": 2.4, "lifetime_ps": 55, "percent_of_heat": 1.8}, {"branch": 2, "at": "q = (1/13, 0, 1/7)", "equivalent_wavevectors": 8, "frequency_cm-1": 23, "speed_km_per_s": 2.9, "lifetime_ps": 31, "percent_of_heat": 1.6}, {"branch": 2, "at": "q = (1/13, 1/13, 1/7)", "equivalent_wavevectors": 8, "frequency_cm-1": 30, "speed_km_per_s": 2.9, "lifetime_ps": 35, "percent_of_heat": 1.6}, {"branch": 2, "at": "q = (1/13, 0, 0)", "equivalent_wavevectors": 4, "frequency_cm-1": 20, "speed_km_per_s": 3.1, "lifetime_ps": 44, "percent_of_heat": 1.5}], "heat_capacity_weighted_anharmonic_linewidth_percent_of_frequency": 2.8, "cubic_forces_at_classical_thermal_displacements_percent_of_harmonic": 24, "four_phonon_percent_of_heat_carrying_phonons_scattering": 21, "tunnelling_percent_of_conductivity": 2}, "structure": {"origin_choice": 2, "cell": {"a": 4.06, "c": 8.882}, "sites": [["La", "2c", 0.25, 0.25, 0.3616], ["Fe", "2a", 0.75, 0.25, 0], ["As", "2c", 0.25, 0.25, 0.8454], ["O", "2b", 0.75, 0.25, 0.5]], "relaxed_in": "r²SCAN", "starting_structure": "a measured one from the Crystallography Open Database"}, "ground_state": {"method": "r²SCAN", "program": "dft", "energy_above_hull_meV_per_atom": 0, "magnetic_order": "antiferromagnetic"}, "notes_on_the_results": {"notes": ["The forces are those of the antiferromagnetic state that was calculated, at 0 K. Its spins then have less symmetry than the crystal, so the fit averages the force constants over their domains, and misses the harmonic forces by 7.7%. Heat that the spins carry is left out, and so is their scattering of phonons. That scattering would lower the lattice's part, above all where the spins are disordered. In our test at 300 K, MnF₂, MnO and MnTe, and NiO and Fe₂O₃ with a U, came out at 0.7 to 1.4 times their measured conductivities, but Cr₂O₃ at 3.4 times.", "The conductivity would be 35% higher without four-phonon scattering, and 3% lower in the relaxation-time approximation.", "Our own correction for the longest sound waves, which phono3py's mesh samples poorly, gives 9% of the conductivity.", "Tunnelling isn't calculated again for the mean values without four-phonon scattering, with one isotope of each element and in grains, but is held at 0.12 W/(m K).", "By the fitted force constants, the lowest optical mode at Γ is 70 cm⁻¹, moving the atoms mostly perpendicular to c, with 42% of its kinetic energy on La, 27% on Fe and 27% on As; and the lowest mode of the waves that double the cell, at Z, is 43 cm⁻¹, moving the atoms mostly perpendicular to c, with 87% of its kinetic energy on La.", "A separate calculation of its harmonic spectrum, by frozen waves, found no imaginary mode at its own wavevectors.", "The remaining notes are on the crystal's structure and ground state.", "In its magnetic order, a distortion strains the crystal by up to 1.1%, which is averaged out in the structure that is given."]}, "run_times": {"this_property": ["Drawing of randomly displaced supercells: 2 s on 4 vCPUs (AMD EPYC).", "r²SCAN single point, 50 runs (spin-polarised): from 60 s (48 atoms, 18 k-points) to 8.1 min (80 atoms, 20 k-points) on 16 vCPUs, summing to 2.3 h.", "r²SCAN single point, 2 runs (80 atoms, 48 k-points, spin-polarised): 4.7 to 4.8 min each on 32 vCPUs (AMD EPYC).", "PBEsol+U single point, 3 runs (16 atoms, spin-polarised): from 9 s (32 k-points) to 24 s (147 k-points) on 4 vCPUs (AMD EPYC), summing to 43 s.", "PBEsol+U single point (16 atoms, 192 k-points, spin-polarised): 14 s on 16 vCPUs (AMD EPYC).", "PBEsol+U search for the lowest filling of the orbitals (16 atoms, 9 k-points, spin-polarised, light settings): 12 s on 4 vCPUs (AMD EPYC).", "PBEsol+U relaxation (16 atoms, 64 k-points, spin-polarised, 5 steps): 11 s on 16 vCPUs (AMD EPYC).", "PBEsol+U single point with band energies, 3 runs (16 atoms, 147 k-points, spin-polarised): from 12 s to 31 s (both of those: bands at 30 k-points) on 16 vCPUs, summing to 65 s.", "PBEsol+U DFPT permittivity and Born charges with their ground state, 2 runs (16 atoms, spin-polarised): 14 min (147 k-points, 384-point k-mesh for the field's response in a reduced basis) and 51 min (540 k-points, 2,160-point k-mesh for the field's response in a reduced basis) on 32 vCPUs.", "phono3py and FourPhonon, phonon Boltzmann transport with three-phonon scattering and randomly sampled four-phonon processes, after a fit of force constants to given forces (8 atoms, 1,183 three-phonon q-points): 2.1 min on 16 vCPUs (AMD EPYC).", "Together these used 77 vCPU-hours."]}}